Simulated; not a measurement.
{"formula": "Cs4OsO6", "space_group": "R-3c", "property": "relaxed structure and formation energy", "method": {"name": "r²SCAN", "program": "dft", "known_error": "On oxides and halides in our tests, it missed measured formation enthalpies by 0.07 eV per atom and volumes by 1% on average. Its competing phases and elements may have used any of our builds. Put on one zero, their energies agreed within 0.13 meV per atom in nine of ten, but about one magnetic run in fifty ended in another state."}, "notes": ["A learned potential took the relaxation's first steps, and DFT finished it. No distortion of lower symmetry was looked for, except any that an order of spins or orbitals brings, so the crystal may be unstable against one.", "The values with spin–orbit coupling rest on a further run, with no atom moved. All the others leave it out.", "The hull is built from a list of measured and predicted phases of these elements, in the same method. Most of those were relaxed by a learned potential and then loosely by DFT, which in a few left the potential's cell as it was.", "In our tests the cohesive energies of 22 transition metals missed by 0.4 eV per atom on average, and a compound carries its elements' errors in proportion.", "A label such as Cs1 counts that element's sites, in the structure's order.", "The formation energy is relative to bcc Cs, hcp Os and O₂ molecules.", "Our list of phases has no other structure of this formula, so none was compared.", "The gap in r²SCAN is typically 20 to 30% too narrow, by our tests.", "With spin–orbit coupling a gap in r²SCAN is usually too narrow, so it needn't be nearer the real one than the gap without."], "values": {"formation_energy_eV_per_atom": -1.542, "energy_above_hull_meV_per_atom": 0, "cohesive_energy_eV_per_atom": 4.08, "band_gap_eV": 1.9, "gap_is_direct": true, "least_direct_gap_eV": 1.9, "density_g_per_cm3": 5.5, "volume_Å3_per_atom": 22.46, "magnetic_order": "none", "formation_energy_with_spin_orbit_eV_per_atom": -1.542, "band_gap_with_spin_orbit_eV": 1.73, "least_direct_gap_with_spin_orbit_eV": 1.73, "dimensions_of_bonding": 3, "is_polar": false, "nearest_neighbours_Å": {"Os–O": 1.86, "Cs–O": 2.91}, "neighbours": {"Cs1": "6 O at 2.91 Å", "Cs2": "8 O (2 at 3.02, 4 at 3.06 and 2 at 3.48 Å)", "Os": "6 O at 1.86 Å [OsO₆ octahedron]", "O": "1 Os at 1.86 Å and 5 Cs (4 at 2.91 to 3.06 and 1 at 3.48 Å)"}, "shortest_distances_of_other_pairs_Å": {"Cs–Os": 3.56, "Cs–Cs": 3.95}, "lowest_mixture_of_other_formulas": [{"formula": "Cs3OsO5", "space_group": "Cmcm", "share_of_atoms": 0.818, "formation_energy_eV_per_atom": -1.586, "structure_is_by_analogy": true}, {"formula": "Cs2O2", "space_group": "Immm", "share_of_atoms": 0.182, "formation_energy_eV_per_atom": -1.144, "structure_is_from": "the Materials Project"}], "energy_above_that_mixture_meV_per_atom": -36}, "structure": {"cell": {"a": 10.968, "c": 14.227}, "sites": [["Cs", "6a", 0, 0, 0.25], ["Cs", "18e", 0.3603, 0, 0.25], ["Os", "6b", 0, 0, 0], ["O", "36f", 0.0116, 0.144, 0.4244]], "relaxed_in": "r²SCAN", "before_relaxation": {"source": "a calculated one from the Alexandria database", "space_group": "R-3c", "cell": {"a": 11.196, "c": 14.391}, "sites": [["Cs", "6a", 0, 0, 0.25], ["Cs", "18e", 0.3674, 0, 0.25], ["Os", "6b", 0, 0, 0], ["O", "36f", 0.0145, 0.1445, 0.424]]}}, "notes_on_the_results": {"notes": ["The relaxed crystal is itself among the listed phases, one from Alexandria.", "No moments survive from a start with parallel spins.", "The band gap is direct, at Γ."]}, "run_times": {"relaxation_and_ground_state": ["The learned potential PET-MAD, first guess at the structure, which DFT may not use (22 atoms): 12 s on 4 vCPUs (AMD EPYC).", "r²SCAN single point, 3 runs (22 atoms): from 13 s (3×3×3 k-mesh) to 29 s (108 k-points) on 4 vCPUs (Intel Xeon), summing to 63 s.", "r²SCAN relaxation (22 atoms, 3×3×3 k-mesh, 5 steps): 7 s on 16 vCPUs (AMD EPYC).", "r²SCAN single point with band energies (22 atoms, 3×3×3 k-mesh, bands at 27 k-points): 9 s on 16 vCPUs (AMD EPYC).", "r²SCAN single point with band energies (22 atoms, 3×3×3 k-mesh, bands at 3 k-points): 14 s on 4 vCPUs (Intel Xeon).", "r²SCAN+SOC single point with band energies, 2 runs (22 atoms, 3×3×3 k-mesh): 10 s (with a search for the band edges over many further k-points) and 19 s (bands at 8 k-points) on 16 vCPUs.", "Together these used 18 vCPU-minutes."]}}